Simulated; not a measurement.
{"material": "amorphous SiO₂/largely crystalline HfO₂ with an oxide layer of 75% Sr and 25% B", "family": "dipole layers between amorphous silica and largely crystalline hafnia", "design": {"dopant": "B", "codopant": "Sr", "share": 75}, "added_cations_1e14_per_cm2": {"B": 1.81, "Sr": 5.44}, "method": "Learned potentials made this structure. NEP89 quenched the two films, and PET-MAD relaxed them, and then, with every mass set to 25 u, melted the middle of the stack at 5000 K, held it at 3200 K for 4.5 ps, cooled it to 1400 K in 9 ps and then to 100 K, and relaxed it. r²SCAN at 500 eV (PAW, Γ point, dipole correction) then relaxed it for up to 12 steps, towards 0.12 eV/Å. Atoms tagged 0 stayed where the potentials put them, and those tagged 2 moved as one body. The undoped stacks' and crystalline oxides' values were calculated beforehand in the DFT code, with the same PAW files. A threshold shift is the vacuum step of a blank, which is the same stack with a layer of HfO₂, less this stack's.", "check_against_measurements": "This method missed its check: for six elements, differences between mean shifts were 0.32 V off, where 0.25 was allowed and predicting no change gives 0.44. That supports a large change's direction, and not its size. The other quantities are unchecked. No measured shift was compared for B. Measured with Sr alone, in other stacks: the most negative of five caps of unknown dose (Kirsch et al., Applied Physics Letters, 2008), whose shifts were 0.25 to 0.6 V in size (Sivasubramani et al., VLSI Symposium 2007).", "limits": "There is no silicon channel, gate metal or fixed charge, and the layer was put at the interface by hand. The potentials have no explicit long-range electrostatics. PET-MAD's energies favour large dipoles more than r²SCAN's do, so it probably exaggerates differences between layers. The slab's free faces can set its gap. The melt's height is fixed by an assumed volume for each oxide, which the added thickness mostly repeats.", "note": "This is one small glass. Its step scatters from glass to glass by 0.6 to 1.2 V, depending on the layer, so only the mean of many is a prediction. A state's shares are as the DFT code divides it among the atoms, and another division would give other shares.", "zero_of_the_shifts": "The blank only adds HfO₂ to HfO₂, which should shift nothing, yet its vacuum step lies 0.26 ± 0.05 V from that of the stack with no layer, for an unknown cause. So the zero of these shifts is unsure by about that much, and those from the blank were mostly more negative than the measured ones.", "threshold_shift_of_all_cells_V": {"mean": -0.932, "standard_error": 0.089, "cells": 127, "mean_from_the_stack_with_no_layer": -0.661}, "r2SCAN": {"vacuum_step_hafnia_less_silica_eV": -1.335, "slab_gap_eV": 3.885, "highest_filled_state_shares": {"O": 0.95, "Si": 0.0, "Hf": 0.04, "Sr": 0.0, "B": 0.01}, "lowest_empty_state_shares": {"O": 0.4, "Si": 0.0, "Hf": 0.6, "Sr": 0.0, "B": 0.0}, "threshold_shift_V": -0.017, "largest_force_left_eV_per_angstrom": 0.12, "dopants": {"B": {"effective_coordination_number": 2.97, "oxygen_bond_angstrom": 1.38, "share_of_its_oxygens_on_Si": 0.17, "share_of_its_oxygens_on_Hf": 0.5}, "Sr": {"effective_coordination_number": 4.33, "oxygen_bond_angstrom": 2.455, "share_of_its_oxygens_on_Si": 0.43, "share_of_its_oxygens_on_Hf": 0.62}}, "Si_O_Si_bridges": 43, "oxygens_on_one_Si": 10, "O_O_bonds": 0}, "structure_from_the_learned_potentials": {"cell_angstrom": [10.5, 10.5, 29.0], "elements": "O O O O Si O O Si O Si O Si O O O O O Si Si O O Si Si Si O Si O O O Si O O O Si Si O O O Si O Si O O Si O Si O O Si O O O O O Si O O O O O O Si O Si Si O O O Si O O Si O O Hf O O O O O Hf O Hf Hf O O O Hf Hf O Hf Hf O O Hf Hf O O O O O O O O O Hf O O Hf Hf O O O O O O O Hf O O O Hf Hf Hf O Hf Hf O O O Hf O O O Hf O O O Hf O Hf O Hf O O Sr Sr O B O O O O Sr Sr O O Sr Sr B O", "tags": "11101010110011101010101001111111010100000111000000000001100111001111000111221212221211212222211111112212122121221211212111211122221221122111212211111111111111111", "positions_angstrom": [[3.904, 5.079, 11.872], [7.627, 8.283, 9.636], [7.444, 1.052, 12.09], [5.884, 2.443, 5.566], [0.61, 10.396, 10.667], [0.564, 1.267, 5.481], [5.643, 1.11, 9.773], [8.22, 1.629, 8.366], [8.84, 6.008, 9.362], [4.358, 5.141, 10.309], [4.979, 0.571, 7.332], [3.121, 4.092, 7.749], [6.459, 2.262, 14.186], [0.498, 9.252, 9.578], [0.452, 6.587, 16.381], [8.508, 2.124, 5.327], [5.04, 6.45, 13.932], [9.2, 8.319, 5.944], [1.396, 8.016, 9.071], [8.0, 7.351, 5.338], [5.089, 2.269, 11.945], [5.835, 0.018, 8.585], [9.921, 6.214, 10.545], [1.862, 1.843, 8.844], [3.276, 1.653, 5.698], [4.359, 7.778, 9.129], [8.534, 2.015, 9.897], [3.211, 4.958, 9.147], [9.982, 4.711, 11.201], [3.88, 5.318, 13.501], [1.679, 10.072, 11.779], [0.79, 6.661, 9.741], [7.012, 6.582, 7.615], [9.163, 3.984, 12.41], [3.934, 6.487, 6.236], [2.896, 8.169, 9.683], [9.583, 1.3, 7.563], [5.411, 6.386, 5.542], [4.66, 1.943, 6.516], [0.157, 7.94, 5.294], [6.974, 6.236, 6.013], [4.314, 6.875, 16.383], [3.2, 2.062, 9.839], [8.852, 1.428, 11.358], [1.915, 0.639, 7.752], [9.534, 1.0, 5.96], [1.792, 3.168, 7.881], [2.84, 7.321, 5.377], [8.152, 7.243, 8.575], [7.395, 0.229, 8.178], [2.162, 9.77, 5.491], [4.149, 7.168, 7.678], [7.429, 4.682, 5.695], [3.195, 5.057, 6.461], [1.643, 8.293, 5.874], [9.759, 2.419, 12.28], [5.014, 6.623, 10.091], [9.048, 9.944, 5.692], [7.467, 2.858, 7.608], [9.632, 4.613, 13.793], [5.275, 3.83, 10.028], [6.565, 2.373, 12.626], [4.41, 3.12, 7.605], [1.981, 0.748, 6.106], [4.741, 2.312, 10.344], [0.786, 1.369, 9.96], [5.248, 9.119, 9.081], [9.601, 10.488, 11.336], [7.337, 3.072, 6.0], [9.196, 7.953, 7.546], [1.437, 8.235, 7.471], [5.652, 6.484, 15.499], [7.539, 3.672, 12.214], [0.404, 8.643, 19.983], [2.153, 0.549, 23.278], [0.401, 6.948, 23.702], [4.18, 1.676, 16.251], [2.156, 9.796, 21.694], [7.505, 0.68, 20.256], [5.654, 9.803, 21.69], [9.152, 0.55, 23.276], [5.654, 7.276, 21.891], [9.083, 10.198, 19.589], [5.653, 0.553, 23.274], [9.149, 8.842, 17.903], [2.354, 5.655, 13.904], [5.653, 2.026, 21.884], [3.789, 2.011, 18.177], [7.404, 8.39, 22.174], [7.404, 4.507, 23.647], [5.653, 5.802, 23.279], [0.405, 3.135, 22.176], [3.904, 4.507, 23.65], [0.356, 0.654, 19.472], [7.358, 7.774, 17.993], [0.319, 2.027, 17.744], [5.611, 8.964, 18.007], [5.944, 6.44, 18.773], [9.742, 3.715, 17.885], [0.576, 2.229, 15.866], [0.403, 4.505, 23.647], [9.154, 7.271, 21.881], [6.226, 1.193, 18.14], [7.406, 6.95, 23.701], [7.411, 8.649, 19.916], [7.404, 3.14, 22.173], [2.153, 7.268, 21.888], [2.19, 8.417, 17.979], [3.902, 8.388, 22.178], [9.285, 4.658, 19.522], [7.404, 9.758, 23.649], [0.402, 9.755, 23.644], [7.375, 3.914, 19.832], [2.153, 2.018, 21.886], [3.959, 0.587, 19.606], [3.445, 5.756, 18.949], [3.901, 6.948, 23.706], [5.524, 4.598, 19.431], [9.154, 2.021, 21.886], [0.366, 3.379, 20.124], [3.9, 3.364, 20.052], [2.06, 4.486, 19.669], [3.903, 3.139, 22.176], [5.548, 3.07, 15.744], [2.107, 3.287, 18.036], [2.077, 9.938, 19.494], [2.153, 5.799, 23.279], [5.653, 4.554, 21.692], [3.903, 1.698, 23.702], [3.905, 9.757, 23.651], [4.126, 7.557, 18.379], [7.402, 1.7, 23.699], [9.151, 9.799, 21.691], [2.165, 0.697, 17.813], [5.87, 10.274, 19.64], [9.154, 4.548, 21.69], [0.403, 1.697, 23.705], [6.894, 7.449, 15.959], [0.173, 7.441, 18.133], [3.836, 8.571, 20.079], [9.153, 5.801, 23.273], [8.713, 1.135, 17.963], [0.404, 8.385, 22.173], [2.156, 4.547, 21.695], [2.478, 0.722, 13.683], [7.767, 8.746, 11.738], [2.49, 5.158, 16.345], [6.277, 5.006, 15.715], [1.906, 10.109, 13.175], [4.104, 3.982, 14.437], [4.962, 3.717, 17.725], [7.363, 2.644, 16.681], [8.749, 6.278, 18.333], [8.711, 4.67, 16.017], [1.489, 2.814, 13.763], [0.604, 5.867, 19.344], [9.578, 7.223, 11.758], [0.426, 6.985, 13.853], [2.87, 10.113, 15.769], [7.447, 1.659, 17.623], [1.579, 9.048, 13.95]]}, "structure_after_r2SCAN": {"cell_angstrom": [10.5, 10.5, 29.0], "elements": "O O O O Si O O Si O Si O Si O O O O O Si Si O O Si Si Si O Si O O O Si O O O Si Si O O O Si O Si O O Si O Si O O Si O O O O O Si O O O O O O Si O Si Si O O O Si O O Si O O Hf O O O O O Hf O Hf Hf O O O Hf Hf O Hf Hf O O Hf Hf O O O O O O O O O Hf O O Hf Hf O O O O O O O Hf O O O Hf Hf Hf O Hf Hf O O O Hf O O O Hf O O O Hf O Hf O Hf O O Sr Sr O B O O O O Sr Sr O O Sr Sr B O", "tags": "11101010110011101010101001111111010100000111000000000001100111001111000111221212221211212222211111112212122121221211212111211122221221122111212211111111111111111", "positions_angstrom": [[3.776, 5.1, 11.865], [7.611, 8.282, 9.624], [7.402, 1.11, 12.146], [5.884, 2.443, 5.566], [0.543, 10.422, 10.633], [0.564, 1.267, 5.481], [5.64, 1.125, 9.766], [8.22, 1.629, 8.366], [8.834, 6.004, 9.351], [4.297, 5.154, 10.322], [4.979, 0.571, 7.332], [3.121, 4.092, 7.749], [6.287, 2.314, 14.229], [0.447, 9.286, 9.535], [0.185, 6.655, 16.407], [8.508, 2.124, 5.327], [4.8, 6.512, 13.936], [9.2, 8.319, 5.944], [1.363, 8.042, 9.073], [8.0, 7.351, 5.338], [5.039, 2.259, 11.948], [5.835, 0.018, 8.585], [9.873, 6.248, 10.561], [1.862, 1.843, 8.844], [3.276, 1.653, 5.698], [4.331, 7.787, 9.13], [8.487, 2.036, 9.902], [3.178, 4.96, 9.141], [9.91, 4.758, 11.246], [3.675, 5.365, 13.484], [1.594, 10.046, 11.748], [0.752, 6.707, 9.779], [7.012, 6.582, 7.615], [9.08, 4.028, 12.439], [3.934, 6.487, 6.236], [2.867, 8.196, 9.675], [9.583, 1.3, 7.563], [5.411, 6.386, 5.542], [4.66, 1.943, 6.516], [0.157, 7.94, 5.294], [6.974, 6.236, 6.013], [4.037, 6.939, 16.385], [3.191, 2.049, 9.835], [8.79, 1.465, 11.374], [1.915, 0.639, 7.752], [9.534, 1.0, 5.96], [1.792, 3.168, 7.881], [2.84, 7.321, 5.377], [8.152, 7.243, 8.575], [7.395, 0.229, 8.178], [2.162, 9.77, 5.491], [4.149, 7.168, 7.678], [7.429, 4.682, 5.695], [3.195, 5.057, 6.461], [1.643, 8.293, 5.874], [9.686, 2.47, 12.288], [4.959, 6.634, 10.109], [9.048, 9.944, 5.692], [7.467, 2.858, 7.608], [9.55, 4.637, 13.831], [5.234, 3.85, 10.06], [6.488, 2.408, 12.673], [4.41, 3.12, 7.605], [1.981, 0.748, 6.106], [4.723, 2.317, 10.344], [0.757, 1.396, 9.941], [5.229, 9.126, 9.081], [9.54, 10.531, 11.314], [7.337, 3.072, 6.0], [9.196, 7.953, 7.546], [1.437, 8.235, 7.471], [5.379, 6.557, 15.506], [7.454, 3.718, 12.273], [0.084, 8.736, 19.975], [1.824, 0.659, 23.272], [0.072, 7.057, 23.696], [3.859, 1.798, 16.247], [1.828, 9.905, 21.688], [7.178, 0.778, 20.257], [5.325, 9.913, 21.684], [8.823, 0.66, 23.27], [5.325, 7.386, 21.885], [8.76, 10.294, 19.585], [5.324, 0.662, 23.268], [8.833, 8.935, 17.893], [2.147, 5.705, 13.871], [5.324, 2.136, 21.878], [3.479, 2.124, 18.187], [7.075, 8.499, 22.168], [7.075, 4.617, 23.641], [5.324, 5.912, 23.273], [0.076, 3.245, 22.17], [3.576, 4.616, 23.644], [0.042, 0.739, 19.488], [7.046, 7.87, 17.991], [0.016, 2.111, 17.776], [5.293, 9.066, 17.997], [5.632, 6.552, 18.781], [9.445, 3.819, 17.867], [0.3, 2.188, 15.899], [0.074, 4.615, 23.641], [8.825, 7.381, 21.875], [5.914, 1.298, 18.132], [7.078, 7.059, 23.695], [7.092, 8.755, 19.904], [7.075, 3.249, 22.167], [1.824, 7.378, 21.882], [1.877, 8.518, 17.973], [3.573, 8.497, 22.172], [8.963, 4.746, 19.499], [7.075, 9.867, 23.643], [0.073, 9.865, 23.638], [7.046, 4.028, 19.813], [1.824, 2.128, 21.88], [3.649, 0.701, 19.624], [3.134, 5.858, 18.938], [3.572, 7.058, 23.7], [5.198, 4.711, 19.425], [8.826, 2.131, 21.88], [0.05, 3.476, 20.108], [3.571, 3.469, 20.042], [1.736, 4.598, 19.666], [3.574, 3.248, 22.17], [5.292, 3.142, 15.752], [1.795, 3.409, 18.023], [1.768, 10.026, 19.499], [1.824, 5.908, 23.273], [5.324, 4.664, 21.686], [3.574, 1.808, 23.696], [3.576, 9.866, 23.645], [3.814, 7.662, 18.369], [7.073, 1.81, 23.693], [8.822, 9.909, 21.685], [1.866, 0.807, 17.855], [5.548, 10.377, 19.637], [8.825, 4.658, 21.684], [0.074, 1.806, 23.699], [6.604, 7.536, 15.958], [-0.148, 7.533, 18.142], [3.516, 8.671, 20.067], [8.824, 5.911, 23.267], [8.403, 1.236, 17.991], [0.075, 8.494, 22.167], [1.827, 4.657, 21.688], [2.249, 0.809, 13.645], [7.67, 8.798, 11.733], [2.236, 5.254, 16.349], [6.011, 5.082, 15.73], [1.739, 10.163, 13.147], [3.883, 4.033, 14.427], [4.663, 3.822, 17.712], [7.093, 2.763, 16.711], [8.438, 6.375, 18.324], [8.454, 4.771, 15.993], [1.305, 2.896, 13.854], [0.277, 5.97, 19.362], [9.48, 7.266, 11.75], [0.25, 7.069, 13.865], [2.545, 10.251, 15.783], [7.146, 1.771, 17.644], [1.395, 9.122, 13.943]]}, "run_times": ["melt and quench of 2 cells with the learned potential PET-MAD, 64 runs (161 atoms): 2,542 to 6,473 s each on 4 vCPUs (AMD EPYC, Intel Xeon).", "r²SCAN relaxation, 127 runs (161 atoms): 115 to 875 s each on 16 vCPUs (AMD EPYC, Intel Xeon).", "HSE06 single point, 4 runs (161 atoms): 391 to 465 s each on 16 vCPUs (AMD EPYC)."]}